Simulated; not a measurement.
{"formula": "Na3MoO4Cl", "space_group": "P4/nmm", "property": "elastic stiffness", "method": {"name": "r²SCAN, from the stresses under strains of about 1% with the atoms relaxed, at 0 K", "program": "dft", "known_error": "In our tests of r²SCAN on semiconductors and insulators without moments, the bulk modulus was typically 6% from the measured one (167 crystals), and the shear modulus 4%, mostly too high (57)."}, "notes": ["The constants are the independent ones, in Voigt's notation, with x along a and y in the plane of a and b.", "The first three moduli are a polycrystal's, as Hill's means of Reuss's and Voigt's bounds, and they give the sound speeds and the Debye temperature. The hydrostatic bulk modulus is a single crystal's, in the limit of zero pressure. The minimum conductivity is Cahill's estimate of what vibrations alone would carry in the same solid fully disordered, at high temperature, and isn't the crystal's.", "An elastically stable crystal can still have unstable vibrations.", "The remaining notes are on the crystal's structure and ground state.", "In a wide-gap oxide of Ti, V, Nb, Ta, Mo or W, the gap in r²SCAN is typically 0 to 15% below the measured edge of absorption, by our tests."], "values": {"bulk_modulus_GPa": 39.5, "shear_modulus_GPa": 23.7, "young_modulus_GPa": 59.3, "poisson_ratio": 0.25, "elastically_stable": true, "elastic_constants_GPa": {"C11": 78.1, "C12": 20.7, "C13": 22.2, "C33": 69.7, "C44": 21.0, "C66": 23.8}, "density_g_per_cm3": 2.98, "hydrostatic_bulk_modulus_GPa": 39.5, "bulk_modulus_bounds_GPa": [39.5, 39.5], "shear_modulus_bounds_GPa": [23.5, 23.9], "universal_anisotropy_index": 0.07, "bulk_over_shear_modulus": 1.67, "young_moduli_along_x_y_z_GPa": [68.4, 68.4, 59.7], "linear_compressibilities_along_x_y_z_per_TPa": [8.05, 8.05, 9.22], "longitudinal_sound_speed_km_per_s": 4.89, "transverse_sound_speed_km_per_s": 2.82, "mean_sound_speed_km_per_s": 3.13, "debye_temperature_K": 367, "minimum_lattice_thermal_conductivity_W_per_m_K": 0.91}, "structure": {"origin_choice": 2, "cell": {"a": 7.456, "c": 5.304}, "sites": [["Na", "2c", 0.25, 0.25, 0.3566], ["Na", "4d", 0, 0, 0], ["Mo", "2b", 0.75, 0.25, 0.5], ["O", "8i", 0.25, 0.5602, 0.299], ["Cl", "2c", 0.25, 0.25, 0.8415]], "relaxed_in": "r²SCAN", "starting_structure": "a measured one from the Crystallography Open Database"}, "ground_state": {"method": "r²SCAN", "program": "dft", "energy_above_hull_meV_per_atom": 1, "magnetic_order": "none"}, "run_times": {"this_property": ["r²SCAN relaxation in a fixed cell for the elastic constants, 5 runs (18 atoms, 72 k-points): from 9 s (2 steps) to 25 s (3 steps) on 16 vCPUs (AMD EPYC), summing to 87 s."]}}